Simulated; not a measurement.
{"material": "amorphous Si₆₁Y₃₉ oxynitride with 27% N", "nominal_atomic_percent": {"N": 16.58, "O": 44.82, "Si": 23.55, "Y": 15.06}, "how_its_cells_were_made": "The learned potential PET-MAD-S 1.6 cooled 6 melts of about 101 atoms (starting temperature 3900 to 4400 K) at 85 to 97 K/ps, with its pressure corrected to DFT's, to 45% of their starting temperature, and then to 300 K in a few ps. VASP, in r²SCAN+rVV10 without spin, then relaxed each glass's atoms and volume at 0 K. Springs kept the hot anions from pairing. So fast a quench leaves more disorder than a real glass has, and the composition may really crystallise or unmix.", "cell": "Number 3 of 6. One cell's values scatter about the glass's.", "atoms_in_the_cell": {"N": 16, "O": 46, "Si": 23, "Y": 16}, "structure": {"method": "A learned potential's quench, last relaxed in r²SCAN+rVV10 by our DFT code.", "cubic_cell_side_angstrom": 11.022, "positions_angstrom": {"N": [[1.31, 3.64, 4.04], [5.89, 10.58, 6.53], [10.63, 4.71, 1.91], [4.21, 6.28, 6.75], [1.69, 8.47, 3.5], [2.94, 5.98, 2.84], [3.3, 3.6, 2.14], [4.0, 8.81, 2.1], [5.93, 2.8, 1.67], [4.54, 7.72, 4.34], [10.29, 7.68, 7.8], [4.44, 0.9, 8.47], [6.08, 9.97, 3.74], [6.32, 1.11, 10.55], [4.09, 10.34, 10.8], [7.21, 3.96, 10.42]], "O": [[4.16, 4.14, 7.93], [10.69, 9.68, 2.99], [0.93, 9.15, 9.55], [4.16, 0.76, 2.08], [10.13, 7.26, 2.92], [8.28, 5.33, 3.15], [11.0, 7.06, 10.49], [6.4, 9.51, 8.9], [4.05, 8.78, 7.75], [7.52, 10.06, 1.3], [9.35, 5.36, 5.63], [0.31, 10.25, 7.07], [3.82, 2.11, 10.91], [1.92, 5.86, 6.92], [7.47, 2.9, 7.82], [8.79, 6.5, 0.91], [9.38, 9.13, 9.97], [1.55, 0.33, 3.91], [6.31, 7.03, 10.44], [1.47, 1.03, 8.9], [10.32, 2.41, 10.52], [3.7, 4.42, 5.04], [7.8, 0.56, 4.66], [8.93, 0.59, 7.89], [8.05, 9.07, 5.55], [5.22, 2.07, 6.0], [3.02, 6.97, 9.08], [1.85, 8.34, 6.88], [7.53, 3.46, 5.03], [1.94, 5.51, 0.35], [10.67, 8.15, 5.33], [6.52, 5.99, 5.27], [6.38, 7.63, 2.16], [10.73, 2.49, 6.53], [9.37, 4.65, 8.73], [2.16, 3.4, 6.8], [3.12, 0.39, 6.28], [4.49, 5.44, 0.42], [10.9, 2.06, 2.13], [6.94, 5.37, 8.04], [1.04, 4.24, 9.08], [8.33, 1.98, 1.18], [1.9, 10.29, 1.47], [10.12, 0.08, 0.56], [6.16, 7.9, 6.76], [9.72, 3.27, 4.02]], "Si": [[3.16, 4.74, 6.65], [4.62, 0.8, 6.73], [5.3, 6.95, 5.65], [3.18, 7.64, 3.27], [6.99, 10.21, 5.13], [7.82, 4.2, 8.83], [5.59, 9.21, 7.54], [10.56, 8.19, 9.39], [9.95, 1.66, 0.87], [5.48, 8.57, 3.12], [4.67, 0.82, 10.16], [1.29, 10.15, 2.98], [8.67, 4.44, 4.48], [3.56, 10.36, 1.38], [11.01, 3.47, 2.98], [4.3, 2.38, 1.51], [6.94, 2.53, 0.3], [0.03, 8.23, 3.78], [0.21, 8.67, 6.79], [2.76, 4.38, 3.65], [3.17, 5.13, 1.32], [2.93, 7.23, 7.44], [9.53, 5.89, 2.2]], "Y": [[2.57, 2.82, 8.99], [6.67, 5.68, 1.14], [0.07, 4.54, 7.17], [8.8, 1.87, 6.11], [5.06, 5.84, 9.22], [6.09, 9.03, 0.03], [8.34, 7.17, 6.51], [5.97, 4.04, 6.36], [1.47, 1.76, 5.51], [10.52, 0.3, 9.28], [2.05, 7.65, 10.85], [6.97, 0.7, 8.48], [9.33, 9.09, 1.13], [10.72, 4.74, 10.6], [6.86, 0.72, 2.6], [2.42, 10.32, 8.12]]}}, "density": {"method": "The volume that VASP's r²SCAN+rVV10 gave after the learned potential's quench.", "known_error": "It was 4% from the measured density (root mean square) in 45 oxide glasses and dense films.", "g_per_cm3": 3.76}, "thermal_conductivity": {"method": "Calculated by the harmonic theory of Allen and Feldman, in r²SCAN+rVV10 without spin, by our plane-wave PAW DFT code. That relaxed the cell's atoms again at its volume, to 0.003 eV/Å, and found its force constants by perturbation theory, at 500 eV and Γ. They were interpolated to 4×4×4 wavevectors, with the long-ranged forces of the Born charges. A mode's diffusivity sums its couplings to the others by the heat flux, and we gave that sum's delta function a Gaussian's standard deviation of 1.4 meV, which is four spacings of the lower half of the modes. The modes have Bose–Einstein statistics, and the structure is frozen at every temperature. Anharmonicity, the long free paths of sound waves, any electrons' heat and a film's interfaces are left out.", "known_error": "It usually reads low, and it failed its check on films. For about 55 bulk oxide glasses at room temperature, it gave a median 0.8 of the measured value, and 0.65 to 1.1 for eight in ten. About a quarter of those were measured as diffusivities, which we multiplied by our own heat capacities. For 19 oxide and nitride films the median was 0.8 too, but that range was 0.5 to 1.6, and it predicted the changes between one laboratory's films no better than assuming none. In–Zn and In–Ga–Zn oxides read 0.45 to 0.75, and no oxide of Hf or Zr could be checked. Other temperatures are nearly unchecked, and the cold values can be much lower still, as Si₃N₄'s was at 100 K.", "at_300_k_w_per_m_k": 0.769, "along_x_y_and_z_at_300_k_w_per_m_k": [0.759, 0.78, 0.769], "by_temperature_w_per_m_k": {"100 K": 0.378, "150 K": 0.527, "200 K": 0.634, "250 K": 0.712, "300 K": 0.769, "400 K": 0.846, "500 K": 0.892, "600 K": 0.922}}, "dielectric_response": {"method": "Perturbation theory in r²SCAN+rVV10 by our DFT code, on a shifted 2×2×2 mesh, with the ions' part from the harmonic modes at Γ. One soft mode can dominate that part in a cell.", "known_error": "These weren't themselves checked against measurements. In 356 oxide cells both constants were a median 2% above those of a method in VASP, whose static constant erred by about 25% against measured oxides. That one was 1.6 to 1.8 times too high for five of nine films with much La or Zr, and only 0.4 to 0.6 of the four highest measured constants, those of Nb₂O₅, SrTa₂O₆, LaLuO₃ and a bismuth borate.", "electronic_dielectric_constant": 3.36, "static_dielectric_constant": 10.6, "mean_born_charges_e": {"N": -2.35, "O": -2.06, "Si": 3.18, "Y": 3.69}}, "run_times": ["r²SCAN+rVV10 relaxation, perturbation theory with a field and Allen–Feldman sums in our DFT code (101 atoms): 460 s on 16 vCPUs (AMD EPYC)."]}